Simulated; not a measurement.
{"formula": "Sr2MgIr3As4", "space_group": "P-4m2", "property": "optical response and colour of a metal", "method": {"name": "r²SCAN", "program": "dft", "known_error": "In our tests on 21 metals, its reflectance near 633 nm missed the measured one by 4 percentage points in the median, but by 19 to 28 in copper, TiN and AuAl₂, and in an earlier test by 38 in VN."}, "notes": ["The spectrum is that of independent particles, without local fields or spin–orbit coupling. The free electrons' damping isn't calculated, but taken as 0.1 eV. The transitions between bands are smeared by 0.1 eV, and their lifetimes, which would smooth peaks and dips, are left out.", "A reflectance is a flat surface's at normal incidence, and the colour is that of its mirror reflection in daylight. They and ε are means over polarisations. The film is free-standing and has that mean ε, and the sunlight is AM1.5G. The sphere is far smaller than the wavelength, and a value for a range is a mean over photon energy. The dip is the lowest clear local minimum from 390 to 750 nm, and its place is only rough.", "The lowest plasmon is taken as the first energy at which ε₁ rises through zero with an ε₂ under 2, or under 5 if that zero is sharp. The strongest peak of energy loss can lie far higher. Over 8 eV ε₁ often grazes zero, so the plasmon can be many eV wide, and another zero could have counted. Its energy hasn't been tested against measurement."], "structure": {"cell": {"a": 4.385, "c": 10.219}, "sites": [["Sr", "2g", 0, 0.5, 0.2613], ["Mg", "1a", 0, 0, 0], ["Ir", "1b", 0.5, 0.5, 0], ["Ir", "2g", 0, 0.5, 0.6093], ["As", "1c", 0.5, 0.5, 0.5], ["As", "1d", 0, 0, 0.5], ["As", "2g", 0, 0.5, 0.8558]], "relaxed_in": "r²SCAN", "starting_structure": "a calculated one from the Alexandria database"}, "values": {"unscreened_plasma_energy_of_free_electrons_eV": 4.09, "least_unscreened_plasma_energy_over_polarisations_eV": 2.95, "polarisation_of_plasmon_and_onset": "across c", "lowest_plasmon_eV": 16.76, "interband_onset_eV": null, "reflectance_percent": {"450 nm": 28, "550 nm": 38, "633 nm": 48, "650 nm": 50}, "permittivity_at_633_nm": {"ε1": -2.7, "ε2": 8.0}, "dip_in_reflectance": {"wavelength_nm": 400, "reflectance_percent": 27}, "interband_ε2": {"0.5 eV": 53, "0.75 eV": 41, "1 eV": 29, "1.25 eV": 18, "1.5 eV": 12, "2 eV": 7.8, "3 eV": 6.0, "5 eV": 7.5}, "plasmonic_quality_−ε1/ε2_at_633_nm": 0.34, "colour_CIELAB": {"L*": 69, "a*": 4, "b*": 14, "C*": 15}, "sunlight_absorbed_by_an_opaque_piece_percent": 45, "daylight_through_a_10_nm_film_percent": 50, "width_of_hyperbolic_range_eV": 0.0, "absorption_of_a_small_sphere_in_water_um2_per_um3": {"400 to 700 nm": 26, "700 to 1350 nm": 7.9}, "mean_interband_ε2_from_800_to_2500_nm": 29}, "ground_state": {"method": "r²SCAN", "program": "dft", "energy_above_hull_meV_per_atom": 125, "magnetic_order": "none"}, "notes_on_the_results": {"notes": ["The free electrons' plasma energy is 4.09 eV (4.6 across c and 2.9 along c). The plasmon is given for light polarised across c, where the crystal conducts best. That polarisation's ε₁ first rises through zero at 2.38 eV, but with an ε₂ of 6.1 that is too damped to count as a plasmon. The lowest zero that is sharp, or has little loss, is the plasmon at 16.76 eV.", "Up to 8 eV, the mean ε₂ of the transitions between bands has a local peak of 9.8 at 6.6 eV. For light polarised across c, the ε₂ of the transitions between bands is already over 1 at 0.3 eV, the lowest energy that is looked at, so no onset is given. A clear window, in which it stays under 1 just above the plasmon, is looked for only where the plasmon lies under 5 eV.", "At 633 nm, depending on the polarisation, it reflects 49% across c and 45% along c, a contrast of 4 points.", "Between 0.5 and 5 eV, a small sphere of it in water absorbs with its most prominent peak at 2.24 eV, where its cross-section for each volume is 30 μm² per μm³ and ε is −1.1 + 6.4i for the polarisation that absorbs most. By 5 eV that cross-section has risen further, to 40. The sphere's plasmon needs ε₁ near −3.5 and a small ε₂.", "From 6.66 eV to 7.23 eV, ε₁ is negative for one polarisation and positive for another, and that is the widest of several such stretches. But to count as hyperbolic it has to be larger in size than ε₂ in both, and no such range is 0.05 eV wide. Within that stretch it comes nearest at 7.11 eV, where ε is −1.8 + 9.0i across c and 1.8 + 8.7i along c."]}, "run_times": {"this_property": ["r²SCAN single point with independent-particle optics (10 atoms, 294 k-points, 147-point k-mesh for the optics, 155 bands, k·p interpolation between the k-points): 2.1 min on 4 vCPUs (Intel Xeon)."]}}